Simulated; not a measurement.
{"material": "amorphous SiO₂/largely crystalline HfO₂ with an oxide layer of 75% Gd and 25% Th", "family": "dipole layers between amorphous silica and largely crystalline hafnia", "design": {"dopant": "Gd", "codopant": "Th", "share": 25}, "added_cations_1e14_per_cm2": {"Gd": 5.44, "Th": 1.81}, "method": "Learned potentials made this structure. NEP89 quenched the two films, and PET-MAD relaxed them, and then, with every mass set to 25 u, melted the middle of the stack at 5000 K, held it at 3200 K for 4.5 ps, cooled it to 1400 K in 9 ps and then to 100 K, and relaxed it. r²SCAN in VASP at 420 eV (PAW, Γ point, dipole correction) then relaxed it for up to 12 steps, towards 0.12 eV/Å. Atoms tagged 0 stayed where the potentials put them, and those tagged 2 moved as one body. A threshold shift is the vacuum step of a blank, which is the same stack with a layer of HfO₂, less this stack's. The learned potential is poor for open 4f shells, so it melted Y in place of Gd, and only the DFT relaxation tells the two apart. There Gd is trivalent, with its 4f electrons held in the core, so their levels are left out of the gap. Our DFT code has no PAW file of Eu, Gd or Yb with 4f in the core, so VASP calculated these cells. The undoped ones are our DFT code's.", "check_against_measurements": "This method missed its check: for six elements, differences between mean shifts were 0.32 V off, where 0.25 was allowed and predicting no change gives 0.44. That supports a large change's direction, and not its size. The other quantities are unchecked. Measured with Gd alone, in other stacks: about −0.35 V from a cap of unknown dose, though +0.11 V without the gate's silicon overlayer (Caraveo-Frescas et al., Applied Physics Letters, 2012). No measured shift was compared for Th.", "limits": "There is no silicon channel, gate metal or fixed charge, and the layer was put at the interface by hand. The potentials have no explicit long-range electrostatics. PET-MAD's energies favour large dipoles more than r²SCAN's do, so it probably exaggerates differences between layers. The slab's free faces can set its gap. The melt's height is fixed by an assumed volume for each oxide, which the added thickness mostly repeats.", "note": "This is one small glass. Its step scatters from glass to glass by 0.6 to 1.2 V, depending on the layer, so only the mean of many is a prediction. A state's shares are of its weight inside VASP's PAW spheres, and another division would give other shares.", "zero_of_the_shifts": "The blank only adds HfO₂ to HfO₂, which should shift nothing, yet its vacuum step lies 0.26 ± 0.05 V from that of the stack with no layer, for an unknown cause. So the zero of these shifts is unsure by about that much, and those from the blank were mostly more negative than the measured ones.", "threshold_shift_of_all_cells_V": {"mean": -0.355, "standard_error": 0.073, "cells": 128, "mean_from_the_stack_with_no_layer": -0.09}, "r2SCAN": {"vacuum_step_hafnia_less_silica_eV": -1.06, "slab_gap_eV": 4.201, "highest_filled_state_shares": {"Si": 0.0, "O": 0.92, "Hf": 0.05, "Gd": 0.01, "Th": 0.01}, "lowest_empty_state_shares": {"Si": 0.0, "O": 0.15, "Hf": 0.85, "Gd": 0.0, "Th": 0.0}, "threshold_shift_V": -0.78, "largest_force_left_eV_per_angstrom": 0.078, "dopants": {"Gd": {"effective_coordination_number": 5.1, "oxygen_bond_angstrom": 2.277, "share_of_its_oxygens_on_Si": 0.54, "share_of_its_oxygens_on_Hf": 0.46}, "Th": {"effective_coordination_number": 4.99, "oxygen_bond_angstrom": 2.311, "share_of_its_oxygens_on_Si": 0.5, "share_of_its_oxygens_on_Hf": 0.5}}, "Si_O_Si_bridges": 40, "oxygens_on_one_Si": 15, "O_O_bonds": 0}, "structure_from_the_learned_potentials": {"cell_angstrom": [10.5, 10.5, 30.0], "elements": "Si O O O O Si Si O O O Si O Si O O Si Si O Si Si O O O O O O O Si O O Si O O O O O O O Si O Si Si O O Si O Si O O O O Si O O O O Si O O O Si O O Si O O Si O O Si Si Si O O O O Hf O O Hf Hf O O O O O Hf O O O O O Hf O O O Hf O O O O O O Hf O O Hf Hf Hf O O O O O Hf O O Hf Hf Hf O O Hf O O Hf O O O O Hf Hf O O Hf O Hf O Hf Hf O Hf Hf O Gd O O O O O Th O Gd O O O Gd O O Gd Gd Th O O Gd", "tags": "111110100100100011010101010011010011110010011010100100100001111001011011112111211211121112121122212211112122121221111112222221212122112222122222111111111111111111111", "positions_angstrom": [[8.945, 4.588, 11.806], [7.913, 7.718, 13.317], [2.16, 4.75, 13.134], [9.273, 9.898, 12.751], [7.633, 5.047, 12.624], [1.683, 9.349, 6.212], [9.186, 6.896, 9.888], [3.358, 4.165, 8.808], [4.925, 0.256, 5.969], [8.811, 8.131, 10.877], [9.61, 0.079, 6.396], [5.833, 0.377, 8.436], [1.981, 0.852, 16.907], [0.012, 7.313, 9.088], [5.95, 8.423, 5.64], [5.747, 9.278, 8.706], [7.662, 2.23, 10.24], [5.539, 2.047, 14.62], [7.364, 8.308, 6.484], [4.823, 2.464, 11.252], [2.105, 6.207, 8.055], [8.928, 5.812, 14.678], [8.967, 1.576, 6.218], [8.719, 1.614, 14.02], [4.511, 8.769, 7.761], [5.351, 8.759, 10.175], [7.072, 8.589, 8.067], [4.584, 9.181, 6.167], [7.891, 1.05, 11.334], [2.219, 0.467, 12.588], [1.116, 0.447, 8.517], [4.456, 3.813, 11.951], [8.209, 4.13, 6.908], [3.106, 8.949, 5.489], [3.786, 4.575, 17.123], [5.259, 6.901, 12.1], [6.062, 2.561, 10.203], [6.794, 10.442, 13.522], [8.014, 2.541, 7.14], [8.266, 6.064, 8.809], [9.226, 8.319, 12.478], [0.682, 6.831, 7.684], [0.907, 7.991, 6.605], [0.132, 7.713, 13.058], [5.343, 0.76, 13.705], [1.533, 2.036, 8.502], [8.194, 0.593, 12.895], [8.243, 2.182, 8.712], [1.621, 5.021, 10.539], [2.145, 10.183, 7.524], [6.48, 2.259, 6.732], [1.985, 1.173, 11.223], [10.131, 0.107, 7.954], [10.202, 5.732, 7.028], [8.543, 3.42, 10.84], [7.892, 6.78, 6.315], [8.597, 5.654, 7.259], [3.987, 2.076, 7.542], [8.492, 9.428, 6.076], [6.25, 6.152, 14.651], [1.316, 4.158, 11.899], [3.758, 6.534, 9.981], [9.55, 5.789, 10.965], [5.31, 1.259, 7.173], [0.48, 10.253, 5.518], [3.445, 1.882, 10.275], [3.064, 2.584, 8.74], [1.314, 0.181, 10.112], [3.174, 8.39, 11.803], [2.675, 5.5, 9.375], [4.374, 7.684, 11.006], [7.625, 6.176, 13.79], [0.213, 5.414, 20.72], [7.316, 3.782, 17.177], [1.959, 9.279, 22.697], [9.487, 9.752, 16.142], [7.429, 9.26, 18.383], [2.93, 6.896, 14.66], [8.958, 9.279, 22.696], [3.696, 9.323, 18.817], [1.877, 6.903, 20.375], [3.709, 8.953, 24.51], [9.311, 8.287, 18.616], [4.377, 8.294, 17.156], [0.213, 0.606, 20.768], [1.955, 1.306, 22.496], [0.189, 4.341, 18.817], [8.798, 5.538, 18.915], [3.666, 5.39, 20.861], [5.458, 4.028, 22.696], [7.234, 0.069, 20.874], [8.959, 4.031, 22.699], [5.551, 6.652, 20.451], [8.526, 0.476, 18.526], [3.708, 1.26, 24.45], [0.207, 6.512, 24.461], [3.71, 10.392, 22.979], [0.258, 7.944, 20.753], [7.209, 6.511, 24.455], [1.96, 4.031, 22.694], [2.018, 5.569, 18.814], [5.529, 10.224, 18.92], [3.641, 0.027, 20.753], [5.467, 1.296, 20.326], [0.211, 3.701, 24.509], [3.882, 7.848, 20.17], [5.458, 7.807, 24.086], [0.207, 10.394, 22.98], [7.197, 4.013, 19.249], [7.207, 3.701, 24.511], [9.237, 3.006, 19.325], [0.208, 8.955, 24.509], [8.956, 1.307, 22.499], [1.729, 3.044, 19.243], [3.642, 4.119, 19.23], [5.511, 5.282, 19.034], [2.293, 0.379, 18.533], [8.821, 1.302, 20.362], [9.061, 6.975, 20.355], [8.958, 7.807, 24.087], [8.96, 6.558, 22.502], [3.71, 6.511, 24.458], [5.458, 2.556, 24.085], [5.456, 1.306, 22.5], [0.208, 1.261, 24.452], [2.078, 1.39, 20.366], [7.206, 8.952, 24.51], [7.096, 7.877, 19.964], [5.456, 6.554, 22.502], [7.235, 5.403, 20.915], [8.958, 2.556, 24.085], [1.957, 7.808, 24.09], [1.932, 8.158, 18.532], [3.777, 2.565, 20.624], [0.209, 5.146, 22.987], [5.459, 9.278, 22.694], [3.709, 5.145, 22.985], [7.209, 1.26, 24.457], [0.3, 8.763, 17.252], [7.209, 5.143, 22.984], [1.957, 6.558, 22.505], [1.958, 2.556, 24.082], [7.21, 10.394, 22.983], [3.708, 3.702, 24.51], [2.43, 9.1, 13.639], [6.844, 10.276, 16.546], [7.213, 7.686, 17.005], [10.355, 4.622, 16.915], [10.317, 4.296, 12.657], [0.647, 7.152, 16.255], [8.878, 1.298, 16.291], [1.292, 2.612, 11.433], [2.865, 6.619, 16.92], [7.097, 2.55, 20.596], [4.947, 1.171, 12.186], [0.507, 1.54, 16.873], [0.639, 5.99, 14.353], [1.819, 9.869, 16.194], [5.353, 2.707, 18.74], [5.05, 2.874, 16.556], [8.39, 5.685, 16.773], [5.993, 8.624, 15.435], [4.436, 10.017, 14.29], [3.259, 1.692, 16.509], [4.308, 5.516, 13.322]]}, "structure_after_r2SCAN": {"cell_angstrom": [10.5, 10.5, 30.0], "elements": "Si O O O O Si Si O O O Si O Si O O Si Si O Si Si O O O O O O O Si O O Si O O O O O O O Si O Si Si O O Si O Si O O O O Si O O O O Si O O O Si O O Si O O Si O O Si Si Si O O O O Hf O O Hf Hf O O O O O Hf O O O O O Hf O O O Hf O O O O O O Hf O O Hf Hf Hf O O O O O Hf O O Hf Hf Hf O O Hf O O Hf O O O O Hf Hf O O Hf O Hf O Hf Hf O Hf Hf O Gd O O O O O Th O Gd O O O Gd O O Gd Gd Th O O Gd", "tags": "111110100100100011010101010011010011110010011010100100100001111001011011112111211211121112121122212211112122121221111112222221212122112222122222111111111111111111111", "positions_angstrom": [[8.966, 4.581, 11.795], [7.973, 7.747, 13.227], [2.227, 4.677, 13.07], [9.38, 9.918, 12.702], [7.628, 5.007, 12.61], [1.683, 9.349, 6.212], [9.179, 6.916, 9.884], [3.358, 4.165, 8.808], [4.925, 0.256, 5.969], [8.858, 8.194, 10.833], [9.61, 0.079, 6.396], [5.833, 0.377, 8.436], [2.24, 0.866, 16.697], [0.012, 7.313, 9.088], [5.95, 8.423, 5.64], [5.747, 9.278, 8.706], [7.688, 2.249, 10.219], [5.594, 2.128, 14.282], [7.364, 8.308, 6.484], [4.845, 2.397, 11.154], [2.105, 6.207, 8.055], [9.023, 5.854, 14.54], [8.967, 1.576, 6.218], [8.823, 1.683, 13.888], [4.511, 8.769, 7.761], [5.39, 8.725, 10.167], [7.072, 8.589, 8.067], [4.584, 9.181, 6.167], [7.956, 1.052, 11.27], [2.296, 0.49, 12.584], [1.116, 0.447, 8.517], [4.421, 3.722, 11.858], [8.209, 4.13, 6.908], [3.106, 8.949, 5.489], [4.031, 4.527, 16.887], [5.295, 6.865, 12.086], [6.097, 2.581, 10.145], [6.899, 10.459, 13.428], [8.014, 2.541, 7.14], [8.266, 6.064, 8.809], [9.331, 8.333, 12.423], [0.682, 6.831, 7.684], [0.907, 7.991, 6.605], [0.206, 7.7, 13.017], [5.414, 0.742, 13.517], [1.533, 2.036, 8.502], [8.303, 0.614, 12.815], [8.243, 2.182, 8.712], [1.588, 5.014, 10.501], [2.145, 10.183, 7.524], [6.48, 2.259, 6.732], [2.013, 1.143, 11.204], [10.131, 0.107, 7.954], [10.202, 5.732, 7.028], [8.57, 3.445, 10.796], [7.892, 6.78, 6.315], [8.597, 5.654, 7.259], [3.987, 2.076, 7.542], [8.492, 9.428, 6.076], [6.384, 6.194, 14.663], [1.343, 4.121, 11.854], [3.78, 6.5, 9.988], [9.508, 5.846, 11.012], [5.31, 1.259, 7.173], [0.48, 10.253, 5.518], [3.462, 1.832, 10.218], [3.064, 2.584, 8.74], [1.329, 0.151, 10.102], [3.208, 8.403, 11.74], [2.675, 5.5, 9.375], [4.406, 7.66, 10.995], [7.688, 6.207, 13.702], [0.476, 5.389, 20.435], [7.597, 3.709, 16.953], [2.224, 9.24, 22.404], [9.76, 9.813, 15.971], [7.664, 9.322, 18.261], [3.065, 6.829, 14.507], [9.222, 9.24, 22.402], [3.923, 9.323, 18.625], [2.128, 6.876, 20.12], [3.974, 8.914, 24.216], [9.536, 8.275, 18.426], [4.586, 8.365, 16.95], [0.477, 0.583, 20.511], [2.219, 1.267, 22.202], [0.431, 4.359, 18.512], [9.068, 5.5, 18.692], [3.954, 5.338, 20.571], [5.723, 3.988, 22.402], [7.532, 0.025, 20.559], [9.224, 3.992, 22.405], [5.813, 6.611, 20.164], [8.881, 0.438, 18.32], [3.972, 1.221, 24.156], [0.472, 6.473, 24.167], [3.974, 10.352, 22.686], [0.515, 7.9, 20.517], [7.473, 6.472, 24.162], [2.224, 3.991, 22.4], [2.258, 5.544, 18.562], [5.757, 10.225, 18.713], [3.884, 0.014, 20.5], [5.721, 1.288, 20.073], [0.475, 3.662, 24.215], [4.156, 7.804, 19.911], [5.722, 7.767, 23.792], [0.472, 10.354, 22.686], [7.447, 3.959, 19.027], [7.471, 3.662, 24.217], [9.501, 2.983, 19.016], [0.472, 8.915, 24.215], [9.22, 1.268, 22.205], [1.953, 3.052, 19.016], [3.873, 4.085, 18.959], [5.814, 5.293, 18.703], [2.495, 0.359, 18.319], [9.107, 1.309, 20.107], [9.321, 6.961, 20.105], [9.222, 7.768, 23.793], [9.224, 6.519, 22.208], [3.974, 6.471, 24.164], [5.722, 2.516, 23.792], [5.72, 1.267, 22.206], [0.472, 1.221, 24.158], [2.318, 1.391, 20.105], [7.471, 8.913, 24.216], [7.354, 7.84, 19.766], [5.72, 6.515, 22.208], [7.467, 5.336, 20.642], [9.223, 2.516, 23.791], [2.222, 7.769, 23.796], [2.172, 8.178, 18.367], [4.026, 2.532, 20.328], [0.473, 5.106, 22.693], [5.724, 9.238, 22.4], [3.974, 5.105, 22.691], [7.473, 1.22, 24.163], [0.524, 8.834, 17.113], [7.473, 5.104, 22.69], [2.221, 6.519, 22.211], [2.223, 2.516, 23.788], [7.474, 10.354, 22.689], [3.972, 3.662, 24.216], [2.415, 9.047, 13.604], [7.1, 10.42, 16.407], [7.391, 7.811, 16.89], [10.598, 4.751, 16.607], [10.348, 4.259, 12.607], [0.896, 7.271, 16.105], [9.123, 1.371, 16.154], [1.314, 2.583, 11.364], [3.127, 6.653, 16.725], [7.382, 2.506, 20.368], [5.02, 1.036, 11.979], [0.817, 1.64, 16.627], [0.741, 5.858, 14.387], [2.046, 9.89, 15.994], [5.661, 2.714, 18.548], [5.36, 2.852, 16.318], [8.436, 5.772, 16.619], [6.203, 8.746, 15.272], [4.552, 10.02, 14.181], [3.584, 1.633, 16.371], [4.422, 5.388, 13.312]]}, "run_times": ["melt and quench of 2 cells with the learned potential PET-MAD, 64 runs (165 atoms): 2,091 to 6,829 s each on 4 vCPUs (AMD EPYC, Intel Xeon).", "r²SCAN relaxation in VASP, 128 runs (165 atoms): 1,042 to 4,880 s each on 16 vCPUs (AMD EPYC, Intel Xeon).", "HSE06 single point in VASP, 4 runs (165 atoms): 1,781 to 2,546 s each on 16 vCPUs (AMD EPYC)."]}